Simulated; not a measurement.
{"formula": "C10H6CoN6NaO8", "space_group": "P-1", "property": "band gap", "method": {"name": "HSE06, without phonons or spin–orbit coupling, but for the values that name the coupling", "program": "dft", "known_error": "In our tests on eight compounds of Cr, Fe, Co or Ni without moments, HSE06's gap was always wider than the measured one, by 0.5 to 2.3 eV, about as much as it lay above plain r²SCAN's."}, "notes": ["If this gap lies between the filled and the empty d levels of Co, HSE06 may overstate it, since in pyrite it sets such levels over 1 eV farther apart than GW does (Zhang and Jiang, 2021, Front. Chem. 9, 747972).", "HSE06's band edges were sought on its k-mesh, at points where the ground state's bands lie at or near their edges, and where its own levels pointed to a narrower gap. So a place that symmetry doesn't fix is usually taken from those bands, and is only rough.", "Coordinates of k are in the reciprocal axes of the conventional cell."], "structure": {"cell": {"a": 6.057, "b": 7.029, "c": 8.81, "alpha": 98.58, "beta": 100.79, "gamma": 112.69}, "sites": [["Na", "1a", 0, 0, 0], ["Co", "1f", 0.5, 0, 0.5], ["C", "2i", 0.0483, 0.6124, 0.3449], ["C", "2i", 0.0748, 0.5786, 0.7719], ["C", "2i", 0.2644, 0.4943, 0.1322], ["C", "2i", 0.3573, 0.1494, 0.7434], ["C", "2i", 0.3896, 0.6863, 0.2446], ["O", "2i", 0.2456, 0.1708, 0.8433], ["O", "2i", 0.2751, 0.9884, 0.6235], ["O", "2i", 0.3084, 0.2857, 0.4319], ["O", "2i", 0.3429, 0.107, 0.2247], ["N", "2i", 0.033, 0.3605, 0.1242], ["N", "2i", 0.2811, 0.7402, 0.3525], ["N", "2i", 0.3655, 0.1501, 0.3702], ["H", "2i", 0.0364, 0.3364, 0.569], ["H", "2i", 0.2643, 0.6852, 0.7795], ["H", "2i", 0.3509, 0.4457, 0.0464]], "relaxed_in": "r²SCAN+rVV10", "starting_structure": "a measured one from the Crystallography Open Database"}, "values": {"band_gap_eV": 3.72, "gap_type": "indirect", "valence_top_at": "Γ", "conduction_bottom_at": "near k = (0.33, 0.2, −0.46)", "least_direct_gap_eV": 3.76, "least_direct_gap_at": "Γ", "band_gap_with_spin_orbit_eV": 3.72}, "ground_state": {"method": "r²SCAN+rVV10", "program": "dft", "energy_above_hull_meV_per_atom": 346, "band_gap_eV": 2.59, "magnetic_order": "none"}, "notes_on_the_results": {"notes": ["Spin–orbit coupling doesn't change the gap in r²SCAN on this structure, and so is taken not to change HSE06's."]}, "run_times": {"this_property": ["HSE06 single point with band energies (32 atoms, 40 k-points, bands at 6 k-points): 49 s on 16 vCPUs (AMD EPYC).", "r²SCAN single point, 2 runs (32 atoms): 8 s (40 k-points) and 17 s (120 k-points) on 16 vCPUs (AMD EPYC).", "r²SCAN single point with band energies, 3 runs (32 atoms, 40 k-points): from 9 s (bands at 15 k-points) to 20 s (bands at 145 k-points) on 16 vCPUs (AMD EPYC), summing to 43 s.", "r²SCAN+SOC single point with band energies (32 atoms, 40 k-points, with a search for the band edges over many further k-points): 24 s on 16 vCPUs (AMD EPYC).", "Together these used 38 vCPU-minutes.", "Of these, the runs added for a study of the band edges with spin–orbit coupling (methods run: r²SCAN, r²SCAN+SOC) used 25 vCPU-minutes.", "A calculation may also rest on runs that weren't added for it."]}}